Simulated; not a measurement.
{"formula": "CrAlGe", "space_group": "Fdd2", "property": "magnetic moments under pressure", "method": {"name": "r²SCAN, from cells of slightly less and more volume with the shape and atoms relaxed, at 0 K", "program": "dft", "known_error": "In our tests of r²SCAN on three strongly magnetic metals, the net moment's fall with pressure was within 12% of the measured one in two of them, but three times too small in YFe₂, and in 29 crystals whose d ln m/d ln V was 1 or more, another meta-GGA found no magnetic order in half, and typically differed by a factor of two in the rest."}, "notes": ["r²SCAN can give V, Cr or Mn moments that are too large, or that the real metal lacks, and may then make it far too soft. In one test, on ten metals in which a third or more of the atoms were of those elements and had at least 1 μB, three bulk moduli were 24 to 43% below the measured ones, and the rest within 18%.", "The remaining notes are on the crystal's structure and ground state.", "r²SCAN puts the magnetic metals Cr, Fe and Co too low in energy beside many of their compounds, so one that has been made can seem unstable, most of all where that element is among its competing phases.", "r²SCAN can give a metal moments that are too large, or that the real one lacks, and can choose the wrong order.", "r²SCAN's large moments on Cr made several metals' volumes over 5% too large in our tests."], "caution": "The crystal's structure or ground state is in some doubt; see the notes after the results.", "values": {"log_moment_slope_with_log_volume": 1.73, "hydrostatic_bulk_modulus_GPa": 83.4}, "structure": {"cell": {"a": 4.772, "b": 8.831, "c": 8.377}, "sites": [["Cr", "8a", 0, 0, 0], ["Al", "8a", 0, 0, 0.3377], ["Ge", "8a", 0, 0, 0.6659]], "relaxed_in": "r²SCAN", "starting_structure": "a calculated one from the Alexandria database"}, "ground_state": {"method": "r²SCAN", "program": "dft", "energy_above_hull_meV_per_atom": 108, "magnetic_order": "antiferromagnetic"}, "notes_on_the_results": {"notes": ["With 2% less and more volume (steps of 0.02 in ln V), and the shape and atoms relaxed, in the same magnetic order, the pressure changes by +1.72 and −1.62 GPa, which is a bulk modulus of 83.4 GPa. Each 1% of volume changes a by 0.28%, b by 0.29% and c by 0.43%.", "The integral of the spin density's size, which is 1.12 μB per atom, changes by −3.66% when squeezed and by +3.27% when stretched, so d ln m/d ln V is 1.73.", "The remaining notes are on the crystal's structure and ground state.", "Another structure of this formula, one built by analogy with a form of MnAlGe, in space group P4/nmm, lies 50 meV per atom below the crystal."]}, "run_times": {"this_property": ["r²SCAN relaxation in a fixed cell, 7 runs (6 atoms, 960 k-points, spin-polarised): from 17 s (1 step) to 39 s (4 steps) on 16 vCPUs (AMD EPYC), summing to 3.4 min."]}}